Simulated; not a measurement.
{"formula": "RbPbNbO4", "space_group": "P2_1/m", "property": "refractive index and optical absorption", "method": {"name": "r²SCAN by independent particles, moved to HSE06's gap, without excitons, local fields, phonons or spin–orbit coupling", "program": "dft", "known_error": "In our tests on 54 crystals with direct gaps over 1.2 eV, it missed the refractive index measured below the gap by 3% on average, while Abbe numbers were about a quarter too high, and absorption near the edge was often only half the measured."}, "notes": ["If p, d or f levels of Pb form a band edge, spin–orbit coupling mixes them, which can brighten a weak or forbidden transition, though not one that parity forbids, and can shrink the spread between polarisations.", "The onsets share the error of HSE06's gap. In our tests on 35 oxides of early transition metals to which it gave over 4 eV, HSE06's gap was always wider than the measured one, mostly an edge of absorption, by 1.0 eV on average.", "Coordinates of k are in the reciprocal axes of the conventional cell.", "The remaining notes are on the crystal's structure and ground state.", "In a wide-gap oxide of Ti, V, Nb, Ta, Mo or W, the gap in r²SCAN is typically 0 to 15% below the measured edge of absorption, by our tests.", "With spin–orbit coupling a gap in r²SCAN is usually too narrow, so it needn't be nearer the real one than the gap without."], "caution": "Some of these results are doubtful; see the notes after them.", "values": {"refractive_index_at_long_wavelengths": 1.83, "electronic_permittivity": 3.33, "refractive_index_at_589_nm": 1.87, "refractive_index_at_589_nm_by_polarisation": {"nearly perpendicular to the ab plane": 1.82, "along b": 1.88, "at 10° from a": 1.9}, "birefringence_at_long_wavelengths": 0.069, "birefringence_at_589_nm": 0.078, "abbe_number": 28, "onset_of_direct_absorption_at_1_per_μm_eV": 4.7, "onset_above_band_gap_eV": 0.08, "onset_of_direct_absorption_at_10_per_μm_eV": 5.27, "direct_absorption_at_589_nm_per_μm": 0, "efficiency_of_an_ideal_solar_cell_0.5_μm_thick_by_direct_absorption_percent": 0.0}, "structure": {"cell": {"a": 6.754, "b": 6.299, "c": 8.054, "beta": 115.2}, "sites": [["Rb", "2e", 0.1957, 0.25, 0.465], ["Pb", "2e", 0.3319, 0.25, 0.0536], ["Nb", "2e", 0.7831, 0.25, 0.7941], ["O", "2e", 0.9349, 0.25, 0.6574], ["O", "2e", 0.9896, 0.25, 0.0391], ["O", "4f", 0.398, 0.5097, 0.2576]], "relaxed_in": "r²SCAN", "starting_structure": "a calculated one from the Alexandria database"}, "ground_state": {"method": "r²SCAN", "program": "dft", "energy_above_hull_meV_per_atom": 81, "magnetic_order": "none"}, "notes_on_the_results": {"notes": ["Every transition is moved up by 0.71 eV, which makes the least direct gap 4.68 eV, as in HSE06. The band gap in HSE06 is 4.62 eV, and without phonons nothing is absorbed between the two.", "The transition across r²SCAN's least direct gap, at a point near k = (0.5, 0.22, 0), is weak: its Kane energy 2|p|²/m is 0.38 eV, as a mean over polarisations. The first transition at that point whose mean Kane energy is 1 eV or more lies 0.72 eV higher.", "Some polarisation reaches 1 per μm at 4.68 eV, and at 5.10 eV all of them do, a spread of 0.42 eV. The first polarisation lies along b and the last at 10° from c, 90° apart.", "Up to 12 eV, the mean ε₂, smoothed by 0.1 eV, has peaks of 4.3 at 7.0 eV and 5.4 at 8.5 eV.", "Spin–orbit coupling, which is left out, narrows the least direct gap by 0.13 eV, and may move the onsets by as much."]}, "run_times": {"this_property": ["HSE06 single point with band energies (14 atoms, 3×3×3 k-mesh, bands at 10 k-points): 50 s on 16 vCPUs (Intel Xeon).", "r²SCAN single point with independent-particle optics (14 atoms, 60 k-points, 30-point k-mesh for the optics, 129 bands, k·p interpolation between the k-points): 86 s on 4 vCPUs (Intel Xeon).", "r²SCAN single point with independent-particle optics (14 atoms, 60 k-points, 1 k-point for the optics, 41 empty bands): 34 s on 4 vCPUs (Intel Xeon).", "Together these used 21 vCPU-minutes."]}}